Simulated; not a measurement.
{"formula": "Ca2Cu2Sn", "space_group": "C2/c", "property": "plasma frequency and Fermi velocity", "method": {"name": "r²SCAN", "program": "The DFT code and BoltzTraP2 26.3.1", "known_error": "In our tests on 28 metals, its plasma frequencies missed the measured ones by 13% in the median and were mostly too high, most of all in the magnets Fe and FeSn, at 1.7 and 2.6 times the measured."}, "notes": ["BoltzTraP2 interpolated the bands from 690 irreducible k-points. The sums over the Fermi surface are at 300 K, without spin–orbit coupling. The plasma frequency is Drude's, unscreened. All electrons are taken to have one mean free path λ, which isn't calculated. Correlations that make electrons heavier are left out."], "structure": {"cell": {"a": 9.815, "b": 5.626, "c": 8.166, "beta": 104.07}, "sites": [["Ca", "8f", 0.1502, 0.1439, 0.1501], ["Cu", "8f", 0.1412, 0.3576, 0.4982], ["Sn", "4e", 0, 0.6527, 0.25]], "relaxed_in": "r²SCAN", "starting_structure": "a calculated one from the Alexandria database"}, "values": {"plasma_frequency_eV": 2.31, "rms_fermi_velocity_1e5_m_per_s": 4.26, "resistivity_times_mean_free_path_1e-16_ohm_m2": 43.9, "lowest_plasma_frequency_eV": 1.71, "highest_plasma_frequency_eV": 2.76, "resistivity_times_mean_free_path_along_best_axis_1e-16_ohm_m2": 33.6, "resistivity_times_mean_free_path_along_worst_axis_1e-16_ohm_m2": 65.3}, "ground_state": {"method": "r²SCAN", "program": "dft", "energy_above_hull_meV_per_atom": 69, "magnetic_order": "none"}, "notes_on_the_results": {"notes": ["The plasma frequency is 2.76 eV at 9° from [10−1], 2.32 at 20° from [101] and 1.71 along b, with a root mean square of 2.31. On their own k-mesh, these sums have 0.25 states per eV and atom at the Fermi level.", "The resistivity times λ is 33.6 × 10⁻¹⁶ Ω m² at 14° from a, 42.9 at 14° from the normal to the ab plane and 65.3 along b, with a harmonic mean of 43.9."]}, "run_times": {"this_property": ["r²SCAN single point with band energies, 5 runs (10 atoms, 200 k-points): from 12 s (bands at 93 k-points) to 29 s (bands at 320 k-points) on 16 vCPUs (AMD EPYC), summing to 2.0 min.", "BoltzTraP2, band interpolation and Boltzmann transport, 3 runs (10 atoms, 5 bands): from 3 s (93 irreducible k-points) to 4 s (690 irreducible k-points) on 4 vCPUs (AMD EPYC), summing to 11 s.", "Together these used 33 vCPU-minutes."]}}